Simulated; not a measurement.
{"formula": "V6MoFe5", "space_group": "Immm", "property": "Bader charges", "method": {"name": "r²SCAN, with Bader's analysis of the density", "program": "our DFT code", "known_error": "In our tests on over 100 crystals, our DFT code's and VASP's mean charges of an element differed by 0.01 e in the median, and by about 0.3 e at most, in perchlorates, where our DFT code's match a calculation with all the electrons."}, "notes": ["Sites are numbered by element in the order of the structure's list, and are given only where an element's atoms differ by 0.05 e or more.", "A Bader charge is not an oxidation state: in a salt it's usually smaller, and in an alloy it also counts how the atoms share the space.", "Our own script averages the atoms' charges, and gives any maximum of the density on a bond between two like atoms of a non-metal or metalloid to those atoms.", "Electrons between the atoms, as in an electride, count as an atom's unless the density has a maximum there.", "The remaining notes are on the crystal's structure and ground state.", "r²SCAN puts the magnetic metals Cr, Fe and Co too low in energy beside many of their compounds, so one that has been made can seem unstable, most of all where that element is among its competing phases.", "r²SCAN can give a metal moments that are too large, or that the real one lacks, and can choose the wrong order."], "values": {"mean_charges_e": {"V": 0.77, "Mo": -0.8, "Fe": -0.76}, "charges_of_unlike_sites_e": {"Fe1": -0.74, "Fe2": -0.74, "Fe3": -0.8}, "mean_basin_volumes_Å3": {"V": 10.7, "Mo": 17.9, "Fe": 14.7}}, "structure": {"cell": {"a": 4.188, "b": 5.914, "c": 12.567}, "sites": [["V", "4g", 0, 0.2543, 0], ["V", "8l", 0, 0.2479, 0.3315], ["Mo", "2b", 0, 0.5, 0.5], ["Fe", "2c", 0.5, 0.5, 0], ["Fe", "4i", 0, 0, 0.1683], ["Fe", "4j", 0.5, 0, 0.3326]], "relaxed_in": "r²SCAN", "starting_structure": "a calculated one from the Alexandria database"}, "ground_state": {"method": "r²SCAN", "program": "our DFT code", "energy_above_hull_meV_per_atom": 56, "magnetic_order": "ferrimagnetic"}, "run_times": {"this_property": ["Our DFT code, r²SCAN single point with Bader charges (12 atoms, 560 k-points, spin-polarised): 57 s on 16 vCPUs (Intel Xeon)."]}}